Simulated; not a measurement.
{"formula": "Ni5SbTe2", "space_group": "I4/mmm", "property": "orbital make-up of the electronic states", "method": {"name": "r²SCAN+rVV10, with Löwdin's projections of the states", "program": "our DFT code", "known_error": "In our tests on 61 crystals, our DFT code and VASP agreed within 0.05 eV on a centre and 1 point on a share nine times in ten, but another choice of orbitals often changes a share by 10 to 60% of itself, and typically moves a centre by 0.1 eV, or by 0.3 for an early metal's d and 0.7 for a metal's p."}, "notes": ["Our DFT code projects the states on free atoms' orbitals, made orthogonal by Löwdin's method, and our own script averages over energy, so counts and shares are approximate.", "A shell's centre is the mean energy of the middle 80% of its filled states, over all its element's atoms, and its marks are the means around their 10% and 90% points. Its count includes its share of the bonds, so a formally empty shell has one too.", "Energies are from the Fermi level, and states are counted down to −12 eV, or −17 for Sb 5s, Sb 5p, Te 5s and Te 5p. A shell may have gaps between its marks, so its centre is a mean and needn't be a level. Weight in a distant band can pull a mark far out, and the centre too.", "Densities of states are of both spins, and are converged to about 5%, except beside narrow peaks and in dips. Those at the Fermi level are averaged over about 0.1 eV, so beside a steep edge they take in its tail.", "The rest of the states lies in shells that aren't named, such as most elements' outer s, or in no orbital, as between the atoms. Most metals' empty p shells aren't projected on, so their neighbours' counts and shares take in part of that weight.", "These states are calculated without spin–orbit coupling, which would split Sb 5p and Te 5p."], "values": {"filled_shells": {"Ni 3d": {"electrons_per_atom": 8.9, "centre_eV": -2.12, "lower_mark_eV": -4.0, "upper_mark_eV": -0.9}, "Sb 5s": {"electrons_per_atom": 1.6, "centre_eV": -11.26, "lower_mark_eV": -12.6, "upper_mark_eV": -5.6}, "Sb 5p": {"electrons_per_atom": 3.6, "centre_eV": -5.48, "lower_mark_eV": -7.3, "upper_mark_eV": -2.6}, "Te 5s": {"electrons_per_atom": 1.8, "centre_eV": -12.01, "lower_mark_eV": -13.0, "upper_mark_eV": -7.3}, "Te 5p": {"electrons_per_atom": 4.3, "centre_eV": -3.8, "lower_mark_eV": -5.9, "upper_mark_eV": -1.1}}, "states_at_the_fermi_level_per_eV_per_atom": 0.63, "mean_states_per_eV_per_atom_in_ranges_from_the_fermi_level": {"−1.5 to 0 eV": 1.27, "−0.3 to 0 eV": 0.71, "0 to 0.3 eV": 0.65, "0 to 1.5 eV": 0.49}, "shares_at_the_fermi_level_percent": {"Ni 3d": 68, "Te 5p": 19, "Sb 5p": 8, "Sb 5s": 1, "the rest": 5}, "states_at_the_fermi_level_per_eV_per_atom_of_its_element": {"Ni 3d": 0.69, "Sb 5s": 0.028, "Sb 5p": 0.38, "Te 5s": 0.008, "Te 5p": 0.47}}, "structure": {"cell": {"a": 3.775, "c": 18.958}, "sites": [["Ni", "2a", 0, 0, 0], ["Ni", "8g", 0, 0.5, 0.0918], ["Sb", "2b", 0, 0, 0.5], ["Te", "4e", 0, 0, 0.177]], "relaxed_in": "r²SCAN+rVV10", "starting_structure": "a calculated one from the Alexandria database"}, "ground_state": {"method": "r²SCAN+rVV10", "program": "our DFT code", "energy_above_hull_meV_per_atom": 0, "magnetic_order": "none"}, "notes_on_the_results": {"notes": ["Within 1.5 eV of the Fermi level the density of states, per eV and atom and averaged over about 0.1 eV, is highest (3.23) at −1.40 eV. It stays above half of that from −1.98 to −1.12 eV, which reaches beyond those 1.5 eV. Within 1.5 eV of the Fermi level it is lowest (0.13) at the upper end of that range."]}, "run_times": {"this_property": ["Our DFT code, r²SCAN+rVV10 single point with density of states (8 atoms, 10×10×10 k-mesh, 18×18×18 k-mesh for the density of states): 31 s on 16 vCPUs (AMD EPYC)."]}}